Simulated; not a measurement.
{"formula": "Sr2PdAuAl4", "space_group": "Amm2", "property": "electric field gradients and quadrupole couplings", "method": {"name": "r²SCAN", "program": "our DFT code", "known_error": "These runs use's own PAW data, which differ from the ground state's."}, "notes": ["The gradients are for atoms at rest. Vzz is the tensor's principal value of largest size. A coupling is the size of eQVzz/h, for the isotope's tabulated quadrupole moment Q (Stone, IAEA, INDC(NDS)-0833, 2021). A site's number counts its element's sites in the structure's order.", "Spin–orbit coupling is left out, which can move the gradients at and beside Au. In our tests it moved some heavy elements' by next to nothing, and Bi's in Bi₂Se₃ by over half."], "caution": "Some of these results are doubtful; see the notes after them.", "values": {"sites": {"Sr1": {"Vzz_1e21_V_per_m2": 6.74, "asymmetry": 0.98, "isotope": "87Sr", "quadrupole_coupling_size_MHz": 49.7, "highest_NQR_line_MHz": 7.6}, "Sr2": {"Vzz_1e21_V_per_m2": -6.2, "asymmetry": 0.95, "isotope": "87Sr", "quadrupole_coupling_size_MHz": 45.7, "highest_NQR_line_MHz": 7.04}, "Pd": {"Vzz_1e21_V_per_m2": 5.25, "asymmetry": 0.29, "isotope": "105Pd", "quadrupole_coupling_size_MHz": 83.8, "highest_NQR_line_MHz": 24.7}, "Au": {"Vzz_1e21_V_per_m2": 16.4, "asymmetry": 0.78, "Vzz_axis": "along c", "isotope": "197Au", "quadrupole_coupling_size_MHz": 217, "highest_NQR_line_MHz": 119}, "Al1": {"Vzz_1e21_V_per_m2": 2.7, "asymmetry": 0.12, "isotope": "27Al", "quadrupole_coupling_size_MHz": 9.57, "highest_NQR_line_MHz": 2.86}, "Al2": {"Vzz_1e21_V_per_m2": 2.3, "asymmetry": 0.24, "isotope": "27Al", "quadrupole_coupling_size_MHz": 8.17, "highest_NQR_line_MHz": 2.42}}}, "structure": {"cell": {"a": 7.393, "b": 4.26, "c": 11.589}, "sites": [["Sr", "2a", 0, 0, 0], ["Sr", "2b", 0.5, 0, 0.098], ["Pd", "2a", 0, 0, 0.2698], ["Au", "2b", 0.5, 0, 0.8243], ["Al", "4c", 0.1846, 0, 0.7245], ["Al", "4c", 0.3062, 0, 0.371]], "relaxed_in": "r²SCAN", "starting_structure": "a calculated one from the Open Quantum Materials Database"}, "ground_state": {"method": "r²SCAN", "program": "our DFT code", "energy_above_hull_meV_per_atom": 8, "magnetic_order": "none"}, "notes_on_the_results": {"notes": ["By Löwdin's projections in our DFT code, Au's d orbitals hold 9.53 electrons, and dxy + dx²−y² − (dxz + dyz)/2 − dz² is −0.07, with z along the axis of Vzz. These counts move charge from anions to cations, so they compare only between sites with like neighbours, and to about 0.03 electron. A positive imbalance makes Vzz more positive, but uneven p orbitals, which aren't counted, often outweigh it.", "The gradient at Pd is what is left of large parts that cancel. In our repeats of gradients over 0.3 × 10²¹ V/m² that passed our other checks, our DFT code's and VASP's sizes differed by over a quarter at 3 of 36 sites of Pd.", "The gradient at Au is less sure than the known error says. Those of linear gold(I) were 11 to 38% too small, and those of square-planar gold(III) up to 1.9 mm/s off, most of all where the measured one is near zero.", "At Sr1, Sr2, Pd, Al1 and Al2, a coarser mesh of k-points may change the gradient by up to a quarter, or by 0.04 × 10²¹ V/m² where it is small.", "Where the asymmetry is near 1, Vzz's sign and axis say little."]}, "run_times": {"this_property": ["Our DFT code, r²SCAN single point with electric field gradients (8 atoms, 2,240 k-points): 2.2 min on 4 vCPUs (Intel Xeon).", "Our DFT code, r²SCAN single point with electric field gradients on a coarser k-mesh as a check (8 atoms, 1,120 k-points): 61 s on 4 vCPUs (Intel Xeon).", "Our DFT code, r²SCAN single point (8 atoms, 540 k-points): 32 s on 4 vCPUs (AMD EPYC).", "Together these used 15 vCPU-minutes."]}}